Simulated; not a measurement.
{"material": "amorphous As₄₄In₁₈S₃₈", "nominal_atomic_percent": {"As": 44.0, "In": 18.0, "S": 38.0}, "how_its_cells_were_made": "A learned potential (a NEP) cooled 6 melts of about 100 atoms (starting temperature 1200 K) at 0.7 K/ps, under 0.3 GPa, and another, PET-MAD, annealed them. VASP, in r²SCAN+rVV10 without spin, then relaxed each glass's atoms and volume at 0 K. The melts were cooled under a load, which was chosen to bring six trial glasses near their measured densities. So fast a quench leaves more disorder than a real glass has, and the composition may really crystallise or unmix.", "cell": "Number 6 of 6. One cell's values scatter about the glass's.", "atoms_in_the_cell": {"As": 44, "In": 18, "S": 38}, "structure": {"method": "A learned potential's quench, last relaxed in r²SCAN+rVV10 by our DFT code.", "cubic_cell_side_angstrom": 13.5, "positions_angstrom": {"As": [[3.63, 12.06, 2.99], [11.86, 9.6, 9.38], [0.97, 2.79, 2.86], [5.88, 7.86, 12.62], [2.9, 5.5, 8.68], [1.6, 9.63, 12.35], [4.35, 9.16, 9.88], [4.86, 2.93, 6.7], [0.36, 12.03, 1.29], [12.78, 11.64, 10.52], [1.23, 2.76, 6.38], [3.55, 10.54, 0.18], [12.76, 13.48, 3.0], [3.47, 8.25, 4.39], [2.58, 9.54, 6.3], [13.11, 4.64, 7.19], [1.55, 6.04, 6.65], [3.16, 3.78, 5.07], [8.44, 6.96, 3.92], [1.36, 11.65, 9.11], [3.11, 0.12, 4.93], [1.57, 8.76, 2.9], [0.56, 8.26, 6.82], [2.82, 2.97, 8.21], [6.39, 9.73, 2.13], [5.39, 0.7, 5.69], [9.46, 9.75, 10.23], [6.19, 1.41, 3.42], [4.23, 6.96, 11.03], [8.76, 9.07, 2.66], [1.91, 9.38, 9.94], [4.94, 10.22, 4.13], [2.32, 7.28, 12.62], [13.18, 8.16, 4.43], [1.36, 11.16, 3.46], [1.47, 5.17, 2.33], [3.24, 2.04, 3.38], [13.35, 5.66, 4.21], [6.67, 5.78, 0.19], [4.89, 6.06, 7.24], [9.53, 9.49, 6.4], [4.06, 8.14, 0.74], [11.43, 13.07, 9.03], [4.46, 8.52, 7.53]], "In": [[11.52, 6.22, 0.91], [8.47, 5.93, 7.54], [6.58, 4.01, 3.02], [5.06, 12.81, 10.04], [8.76, 3.16, 12.94], [6.15, 10.57, 6.66], [1.15, 2.29, 0.31], [10.68, 9.41, 13.25], [10.94, 6.41, 10.16], [5.29, 2.73, 12.38], [11.64, 2.94, 10.45], [8.13, 1.26, 9.78], [10.07, 13.1, 5.73], [9.46, 2.78, 6.8], [9.44, 12.69, 2.1], [7.28, 12.39, 12.9], [1.56, 1.71, 10.32], [10.41, 2.78, 3.26]], "S": [[8.47, 0.96, 3.78], [6.4, 6.1, 8.86], [7.54, 12.32, 10.4], [8.48, 10.36, 8.21], [2.05, 13.39, 0.76], [9.86, 1.41, 11.58], [13.18, 1.57, 11.97], [12.4, 8.51, 1.23], [11.36, 1.95, 5.44], [10.73, 4.95, 12.26], [8.95, 7.85, 0.74], [5.15, 11.18, 12.21], [9.42, 3.72, 9.09], [12.21, 8.37, 11.28], [8.86, 4.08, 1.77], [4.52, 12.04, 7.79], [7.81, 8.0, 5.91], [6.93, 1.3, 0.14], [11.34, 1.13, 1.59], [10.73, 6.89, 7.71], [4.97, 4.44, 0.98], [13.21, 4.79, 9.54], [11.23, 11.87, 3.64], [2.49, 12.9, 10.65], [8.77, 7.71, 10.66], [8.06, 4.35, 5.6], [8.32, 0.65, 7.34], [8.34, 11.11, 5.25], [6.89, 11.93, 1.95], [9.84, 11.79, 13.28], [2.86, 3.08, 12.08], [0.2, 4.99, 0.51], [11.77, 11.91, 7.14], [12.76, 1.38, 8.65], [5.65, 1.81, 9.98], [7.03, 4.57, 11.75], [11.33, 5.31, 3.31], [6.34, 6.5, 3.35]]}}, "density": {"method": "The volume that VASP's r²SCAN+rVV10 gave after the learned potential's quench.", "known_error": "It was about 4% under the measured density in 32 chalcogenide glasses and films.", "g_per_cm3": 4.44}, "thermal_conductivity": {"method": "Calculated by the harmonic theory of Allen and Feldman, in r²SCAN+rVV10 without spin, by our plane-wave PAW DFT code. That relaxed the cell's atoms again at its volume, to 0.003 eV/Å, and found its force constants by perturbation theory, at 300 eV and Γ. They were interpolated to 4×4×4 wavevectors, with the long-ranged forces of the Born charges. A mode's diffusivity sums its couplings to the others by the heat flux, and we gave that sum's delta function a Gaussian's standard deviation of 0.59 meV, which is four spacings of the lower half of the modes. The modes have Bose–Einstein statistics, and the structure is frozen at every temperature. Anharmonicity, the long free paths of sound waves, any electrons' heat and a film's interfaces are left out.", "known_error": "It usually reads low, and it failed its check on changes. For about 35 chalcogenide glasses and films at room temperature, it gave a median of about 0.75 of the measured value, and 0.6 to 1.15 for eight in ten. Most bulk selenides read about 0.7, as did Ge₂Sb₂Te₅, the best-measured film, while one laboratory's films and two Te-rich glasses mostly read high. It followed the changes among bulk Ge–Ga–Se glasses, but among like tellurides it did worse than assuming none. Other temperatures are unchecked, and many such glasses soften or crystallise below 600 K.", "at_300_k_w_per_m_k": 0.244, "along_x_y_and_z_at_300_k_w_per_m_k": [0.235, 0.248, 0.249], "by_temperature_w_per_m_k": {"100 K": 0.201, "150 K": 0.224, "200 K": 0.235, "250 K": 0.241, "300 K": 0.244, "400 K": 0.248, "500 K": 0.249, "600 K": 0.25}}, "dielectric_response": {"method": "Perturbation theory in r²SCAN+rVV10 by our DFT code, on one shifted k-point, with the ions' part from the harmonic modes at Γ. One soft mode can dominate that part in a cell.", "known_error": "These weren't checked against measurements, and defect levels in a quenched cell's gap can inflate them. In 99 chalcogenide cells the electronic constant was a median 6% above that of a method in VASP, and the static one 9%. In this cell, the program warned that the k-points may be too few for this response.", "electronic_dielectric_constant": 9.56, "static_dielectric_constant": 17.8, "mean_born_charges_e": {"As": 0.46, "In": 3.54, "S": -2.21}}, "run_times": ["r²SCAN+rVV10 relaxation, perturbation theory with a field and Allen–Feldman sums in our DFT code (100 atoms): 742 s on 16 vCPUs (AMD EPYC)."]}